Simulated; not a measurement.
{"formula": "MgF2", "space_group": "Pa-3", "property": "spin–orbit splittings at the band edges", "method": {"name": "r²SCAN with spin–orbit coupling", "program": "dft", "known_error": "In our tests on 11 semiconductors with no atom heavier than tellurium, r²SCAN's split-off energies were typically 5% under the measured ones (in Carrier and Wei, arXiv:cond-mat/0403409), while its gaps are usually too narrow, and its spin splittings have had only one test against measurement (Sakano et al., arXiv:1205.3005)."}, "notes": ["The bands, and so the gap, were made self-consistent with spin–orbit coupling, with no atom moved.", "The crystal has an inversion, which with time reversal keeps every level twofold, so no band's spins are split.", "The remaining notes are on the crystal's structure and ground state.", "A real form can lie above another if it is made at high pressure or temperature. DFT can also misrank two forms, as r²SCAN puts rutile above anatase, and hcp Co above bcc.", "The gap of a halide in r²SCAN is typically 25 to 35% too narrow, by our tests."], "values": {"r²SCAN_gap_without_the_coupling_eV": 8.03, "r²SCAN_gap_with_the_coupling_eV": 8.02, "valence_top_at": "Γ", "conduction_bottom_at": "Γ", "valence_split_off_energy_eV": 0.036, "valence_spin_splitting_meV": 0, "valence_spin_splitting_coefficient_α_eV_Å": 0, "conduction_spin_splitting_meV": 0, "conduction_spin_splitting_coefficient_α_eV_Å": 0}, "measured": ["Measured on MgF2 (P42/mnm): band gap 12.0 eV.", "Measured on MgF2 (P42/mnm): band gap 12.4 eV (reflectance).", "Measured on MgF2 (P42/mnm): band gap 12.2 eV."], "structure": {"cell": {"a": 4.936}, "sites": [["Mg", "4a", 0, 0, 0], ["F", "8c", 0.341, 0.341, 0.341]], "relaxed_in": "r²SCAN", "starting_structure": "a calculated one from the Materials Project"}, "ground_state": {"method": "r²SCAN", "program": "dft", "energy_above_hull_meV_per_atom": 57, "magnetic_order": "none"}, "notes_on_the_results": {"notes": ["Without the coupling, the valence edge at Γ is a threefold level. With it, the edge there is fourfold, counting spins, and a twofold level lies 36 meV lower, which is the split-off energy.", "Without the coupling, the conduction edge isn't a threefold level that lies clear of the other bands, so it gets no split-off energy.", "The remaining notes are on the crystal's structure and ground state.", "The crystal lies 57 meV per atom above another structure of this formula, one from the Materials Project in space group P4_2/mnm."]}, "run_times": {"this_property": ["r²SCAN+SOC single point with band energies (12 atoms, 5×5×5 k-mesh, with a search for the band edges over many further k-points): 5 s on 16 vCPUs (AMD EPYC)."]}}